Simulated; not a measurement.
{"formula": "TlHSO4", "space_group": "P2_1/m", "property": "orbital make-up of the electronic states", "method": {"name": "r²SCAN, with Löwdin's projections of the states", "program": "our DFT code", "known_error": "In our tests on 61 crystals, our DFT code and VASP agreed within 0.05 eV on a centre and 1 point on a share nine times in ten, but another choice of orbitals often changes a share by 10 to 60% of itself, and typically moves a centre by 0.1 eV, or by 0.3 for an early metal's d and 0.7 for a metal's p."}, "notes": ["Our DFT code projects the states on free atoms' orbitals, made orthogonal by Löwdin's method, and our own script averages over energy, so counts and shares are approximate.", "A shell's centre is the mean energy of the middle 80% of its filled states, over all its element's atoms, and its marks are the means around their 10% and 90% points. Its count includes its share of the bonds, so a formally empty shell has one too.", "Energies are from the valence-band top, and states are counted down to −12 eV, or −17 for Tl 6s. A shell may have gaps between its marks, so its centre is a mean and needn't be a level. Weight in a distant band can pull a mark far out, and the centre too.", "The shares of the highest filled and the lowest empty state are means over any states that are degenerate with them. Those within 0.3 eV can differ, since a flatter band nearby can outweigh that state.", "The rest of the states lies in shells that aren't named, such as most elements' outer s, or in no orbital, as between the atoms.", "These states are calculated without spin–orbit coupling, which would split Tl 6p.", "The remaining notes are on the crystal's structure and ground state.", "The gap in r²SCAN is typically 20 to 30% too narrow, by our tests.", "With spin–orbit coupling a gap in r²SCAN is usually too narrow, so it needn't be nearer the real one than the gap without."], "caution": "Some of these results are doubtful; see the notes after them.", "structure": {"cell": {"a": 5.257, "b": 5.668, "c": 6.846, "beta": 101.34}, "sites": [["Tl", "2e", 0.4928, 0.25, 0.7085], ["H", "2a", 0, 0, 0], ["S", "2e", 0.9699, 0.25, 0.2576], ["O", "2e", 0.2532, 0.25, 0.3059], ["O", "2e", 0.842, 0.25, 0.4257], ["O", "4f", 0.1214, 0.5355, 0.8715]], "relaxed_in": "r²SCAN", "starting_structure": "a calculated one, made by putting other elements into a structure from the Materials Project or the Crystallography Open Database and relaxing it with the learned potential PET-OMat"}, "values": {"filled_shells": {"Tl 6s": {"electrons_per_atom": 1.9, "centre_eV": -1.88, "lower_mark_eV": -4.4, "upper_mark_eV": -0.4}, "Tl 6p": {"electrons_per_atom": 0.4, "centre_eV": -3.62, "lower_mark_eV": -7.4, "upper_mark_eV": -1.1}, "H 1s": {"electrons_per_atom": 0.4, "centre_eV": -8.6, "lower_mark_eV": -10.4, "upper_mark_eV": -4.0}, "S 3p": {"electrons_per_atom": 1.3, "centre_eV": -6.15, "lower_mark_eV": -8.6, "upper_mark_eV": -3.6}, "O 2p": {"electrons_per_atom": 4.8, "centre_eV": -2.93, "lower_mark_eV": -7.3, "upper_mark_eV": -0.5}}, "shares_within_0.3_eV_of_the_valence_band_top_percent": {"O 2p": 79, "Tl 6s": 18, "Tl 6p": 1, "the rest": 2}, "shares_within_0.3_eV_of_the_conduction_band_bottom_percent": {"Tl 6p": 80, "S 3p": 3, "O 2p": 2, "the rest": 14}, "shares_of_the_highest_filled_state_percent": {"O 2p": 75, "Tl 6s": 23, "Tl 6p": 1, "the rest": 1}, "shares_of_the_lowest_empty_state_percent": {"Tl 6p": 80, "S 3p": 3, "O 2p": 1, "the rest": 16}}, "ground_state": {"method": "r²SCAN", "program": "our DFT code", "energy_above_hull_meV_per_atom": 12, "magnetic_order": "none"}, "notes_on_the_results": {"notes": ["What a shell has below the lowest energy that is counted, as in the 2s bands of N, O and F, is left out, so its count can be short. That limit may run through a band here, so the marks and centres of H 1s may depend on it.", "The remaining notes are on the crystal's structure and ground state.", "The crystal lies 12 meV per atom above another structure of this formula, one built by analogy with a form of CsHSO₄, in space group P2_1/c."]}, "run_times": {"this_property": ["Our DFT code, r²SCAN single point with density of states (14 atoms, 100 k-points, 990-point k-mesh for the density of states): 31 s on 16 vCPUs (Intel Xeon)."]}}